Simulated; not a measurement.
{"formula": "SmPd2Al3", "space_group": "P6/mmm", "property": "sound speeds, the Debye temperature, and rough estimates of the thermal conductivity", "method": {"name": "Christoffel's equation for sound, starting from the crystal as relaxed in r²SCAN", "program": "VASP 6.6.1", "run_in": "r²SCAN", "by_quantity": ["Debye temperature, longitudinal speed of sound, transverse speed of sound: r²SCAN, from the elastic constants"], "in_general": "The elastic constants, from strained cells in the ground state's own method, give the speeds and the Debye temperature. Cahill's model gives the conductivity of a glass, and Slack's formula a rough one for the crystal, with no scattering calculated and the anharmonicity guessed from Poisson's ratio. In our test on 51 measured crystals, with r²SCAN's elastic constants, Slack's was typically off by a factor of 2.6, either way. The ground state's own program gives the stresses. Our own scripts fit the elastic constants to them, and apply the published formulas.", "caveats": ["Our PAW files hold the 4f electrons of Sm in the core, as those of a trivalent ion, so its 4f moments and levels are left out unless a method treats that shell by name."]}, "structure": {"cell": {"a": 5.403, "c": 4.222}, "sites": [["Sm", "1a", 0, 0, 0], ["Pd", "2c", "1/3", "2/3", 0], ["Al", "3g", 0.5, 0, 0.5]], "relaxed_in": "r²SCAN", "starting_structure": "a measured one from the Crystallography Open Database"}, "values": {"longitudinal_sound_speed_of_a_polycrystal_in_km/s": 5.5, "shear_sound_speed_of_a_polycrystal_in_km/s": 3.09, "Debye_mean_of_the_sound_speeds_in_km/s": 3.43, "highest_sound_speed_in_any_direction_in_km/s": 5.98, "lowest_sound_speed_in_any_direction_in_km/s": 2.96, "acoustic_impedance_of_a_polycrystal_in_MRayl": 38.0, "Debye_temperature_from_the_elastic_constants_in_K": 391, "least_lattice_thermal_conductivity_at_300_K_by_Cahill's_model_in_W/(m_K)": 0.85, "lattice_thermal_conductivity_at_300_K_by_Slack's_formula_in_W/(m_K)": null}, "notes_on_the_results": {"notes": ["Sound, from the elastic constants by VASP's r²SCAN: in a polycrystal 5.50 km/s lengthwise and 3.09 in shear, from a bulk modulus of 121 GPa, a shear modulus of 65.9 GPa and a density of 6.91 g/cm³. Its acoustic impedance is 38.0 MRayl.", "The three waves' speeds in km/s are 5.33, 3.11 and 2.96 along a; 5.98, 3.11 and 3.11 along c. Over all directions they range from 2.96 to 5.98.", "Debye temperature: 391 K, from a mean speed of 3.43 km/s, which is over the single crystal's directions and weights the slowest waves most.", "Cahill's model gives 0.85 W/(m K) at 300 K for the conductivity that its lattice would have as a glass, which is roughly the least that it could have.", "In r²SCAN it is a metal, whose electrons carry and scatter heat, so Slack's estimate is left out."]}, "run_times": {"this_calculation": ["The learned potential PET-OMat, finite-difference Hessian to precondition DFT's relaxation, 4 runs (6 atoms): 1 to 8 s each on 4 vCPUs (AMD EPYC), summing to 17 s.", "VASP, r²SCAN relaxation in a fixed cell for the elastic constants, 2 runs (6 atoms, 2,704 k-points, 1 step): 1.8 to 2.6 min each on 16 vCPUs.", "VASP, r²SCAN relaxation in a fixed cell for the elastic constants, 2 runs (6 atoms, 2,704 k-points, 2 steps): 8.2 to 9.0 min each on 32 vCPUs.", "Together these used 10 vCPU-hours."]}}